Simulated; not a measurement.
{"formula": "MnSb2N4H8S4", "space_group": "C2/c", "property": "a calculation that gave no result", "of": {"calculation": "the peeling of one layer"}, "method": {"name": "the peeling of one layer, for the crystal as relaxed in r²SCAN+rVV10", "program": "The DFT code for the ground state"}, "notes": ["The remaining notes are on the crystal's structure and ground state.", "Without a U, the gap in r²SCAN+rVV10 of a compound with moments on an open d shell can be several times too narrow.", "r²SCAN+rVV10 can choose the wrong magnetic order, or give one to a crystal that really has none."], "caution": "Some of these results are doubtful; see the notes after them.", "structure": {"cell": {"a": 19.521, "b": 4.354, "c": 11.715, "beta": 92.6}, "sites": [["Mn", "4a", 0, 0, 0], ["Sb", "8f", 0.1973, 0.1344, 0.1397], ["N", "8f", 0.0352, 0.3629, 0.3789], ["N", "8f", 0.0682, 0.3669, 0.9269], ["H", "8f", -0.009, 0.4367, 0.3377], ["H", "8f", 0.0658, 0.2674, 0.3195], ["H", "8f", 0.0975, 0.2732, 0.8653], ["H", "8f", 0.1008, 0.4482, 0.9906], ["S", "8f", 0.0947, 0.1707, 0.6538], ["S", "8f", 0.2055, 0.2512, 0.3458]], "relaxed_in": "r²SCAN+rVV10", "starting_structure": "a measured one from the Crystallography Open Database"}, "ground_state": {"method": "r²SCAN+rVV10", "program": "dft", "energy_above_hull_meV_per_atom": 109, "magnetic_order": "antiferromagnetic"}, "notes_on_the_results": {"notes": ["Those differ slightly, which adds to the error of any difference between the runs, and can by itself fail a check.", "One of the crystal's layers was to be taken out into vacuum, but the free layer's band gap or moments differ so much from the crystal's that its magnetic electrons may have settled in another state, so the two energies aren't compared."]}, "run_times": {"this_calculation": ["r²SCAN+rVV10 single point, 2 runs (38 atoms, spin-polarised): 18 s (36 k-points) and 23 s (6 k-points, cell with vacuum) on 16 vCPUs (AMD EPYC).", "r²SCAN+rVV10 single point (38 atoms, 6 k-points, spin-polarised, cell with vacuum): 2.5 min on 16 vCPUs (AMD EPYC).", "Together these used 52 vCPU-minutes."]}}